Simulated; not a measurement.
{"formula": "C16H14N4OS", "space_group": "P-1", "property": "relaxed structure and formation energy", "method": {"name": "r²SCAN+rVV10", "program": "dft", "known_error": "On molecular and organic crystals with hydrogen in our tests, none with a Hubbard U, it put 14 formation energies 0.1 eV per atom below their measured enthalpies, and made volumes 5% too small, on average. Its competing phases and elements may have used any of our builds. Put on one zero, their energies agreed within 0.13 meV per atom in nine of ten, but about one magnetic run in fifty ended in another state."}, "notes": ["The hull is built from a list of measured and predicted phases of these elements, in the same method. Most of those were relaxed by a learned potential and then loosely by DFT, which in a few left the potential's cell as it was.", "The formation energy leaves out zero-point energy, which matters with so much hydrogen.", "The cohesive energy is relative to free atoms, and not to free molecules.", "An organic compound can lie far above the hull and still keep, since its bonds change only over high barriers.", "The groups are judged by their atoms' distances, and leave out bonds to metals.", "A label such as C1 counts that element's sites, in the structure's order.", "The formation energy is relative to graphite, H₂ molecules, O₂ molecules, N₂ molecules and orthorhombic S₈.", "Our list of phases has no other structure of this formula, so none was compared.", "In a crystal of molecules, the gap in r²SCAN+rVV10 was typically 35 to 45% narrower than by G₀W₀ in our tests."], "caution": "Some of these results are doubtful; see the notes after them.", "structure": {"cell": {"a": 7.691, "b": 10.31, "c": 9.912, "alpha": 90.1, "beta": 102.1, "gamma": 112.38}, "sites": [["C", "2i", 0.0074, 0.3181, 0.0278], ["C", "2i", 0.1064, 0.3782, 0.413], ["C", "2i", 0.1267, 0.2687, 0.4861], ["C", "2i", 0.1886, 0.628, 0.3818], ["C", "2i", 0.2071, 0.7233, 0.0074], ["C", "2i", 0.2213, 0.5181, 0.4653], ["C", "2i", 0.2538, 0.897, 0.3282], ["C", "2i", 0.2607, 0.2983, 0.6122], ["C", "2i", 0.2942, 0.6576, 0.9361], ["C", "2i", 0.3428, 0.9868, 0.769], ["C", "2i", 0.3298, 0.8327, 0.1085], ["C", "2i", 0.3568, 0.5473, 0.5914], ["C", "2i", 0.3884, 0.1831, 0.9413], ["C", "2i", 0.3758, 0.4369, 0.6645], ["C", "2i", 0.4686, 0.1145, 0.8671], ["C", "2i", 0.494, 0.7027, 0.9632], ["H", "2i", 0.0013, 0.3576, 0.3156], ["H", "2i", 0.0447, 0.2419, 0.092], ["H", "2i", 0.0638, 0.3211, 0.9352], ["H", "2i", 0.0792, 0.4217, 0.0856], ["H", "2i", 0.0387, 0.1605, 0.4465], ["H", "2i", 0.2035, 0.5707, 0.8587], ["H", "2i", 0.3269, 1.011, 0.6607], ["H", "2i", 0.1987, 0.9436, 0.7895], ["H", "2i", 0.2329, 0.1436, 0.9261], ["H", "2i", 0.2747, 0.2127, 0.6701], ["H", "2i", 0.4022, 0.9055, 0.7796], ["H", "2i", 0.4402, 0.3495, 0.0927], ["H", "2i", 0.4469, 0.6551, 0.633], ["H", "2i", 0.5198, 0.5423, 0.2374], ["O", "2i", 0.063, 0.6062, 0.2785], ["N", "2i", 0.1169, 0.0324, 0.2417], ["N", "2i", 0.1723, 0.9812, 0.3608], ["N", "2i", 0.1597, -0.0172, 0.1388], ["N", "2i", 0.2481, 0.8978, 0.1907], ["S", "2i", 0.3585, 0.8078, 0.4451]], "relaxed_in": "r²SCAN+rVV10", "before_relaxation": {"source": "a measured one from the Crystallography Open Database", "space_group": "P-1", "cell": {"a": 7.956, "b": 9.962, "c": 11.165, "alpha": 91.15, "beta": 107.51, "gamma": 111.21}, "sites": [["C", "2i", 0.0017, 0.305, 0.0164], ["C", "2i", 0.1302, 0.3957, 0.4354], ["C", "2i", 0.1534, 0.2941, 0.5116], ["C", "2i", 0.197, 0.6381, 0.3735], ["C", "2i", 0.2154, 0.7457, 0.0202], ["C", "2i", 0.2467, 0.5401, 0.4726], ["C", "2i", 0.2496, 0.9067, 0.3141], ["C", "2i", 0.2898, 0.3334, 0.6267], ["C", "2i", 0.2968, 0.6857, 0.9513], ["C", "2i", 0.3307, 0.9661, 0.741], ["C", "2i", 0.3388, 0.8556, 0.1197], ["C", "2i", 0.3854, 0.5833, 0.5886], ["C", "2i", 0.3905, 0.1528, 0.921], ["C", "2i", 0.4101, 0.4787, 0.6676], ["C", "2i", 0.4629, 0.0899, 0.8481], ["C", "2i", 0.4918, 0.7361, 0.9829], ["H", "2i", 0.0338, 0.3666, 0.3568], ["H", "2i", 0.0386, 0.2248, 0.0391], ["H", "2i", 0.0405, 0.3404, 0.9458], ["H", "2i", 0.0621, 0.3815, 0.0874], ["H", "2i", 0.0742, 0.1965, 0.4839], ["H", "2i", 0.2192, 0.6113, 0.8838], ["H", "2i", 0.2459, 0.9986, 0.6794], ["H", "2i", 0.2576, 0.886, 0.7744], ["H", "2i", 0.2592, 0.1187, 0.9041], ["H", "2i", 0.3033, 0.2635, 0.6786], ["H", "2i", 0.4052, 0.9353, 0.7015], ["H", "2i", 0.4553, 0.3066, 0.0625], ["H", "2i", 0.4633, 0.6812, 0.6155], ["H", "2i", 0.4939, 0.4933, 0.2537], ["O", "2i", 0.0883, 0.6282, 0.283], ["N", "2i", 0.1281, 0.0521, 0.2444], ["N", "2i", 0.1606, 0.9828, 0.3408], ["N", "2i", 0.1868, 0.0187, 0.156], ["N", "2i", 0.2588, 0.9201, 0.1964], ["S", "2i", 0.3719, 0.8221, 0.4279]]}}, "values": {"formation_energy_eV_per_atom": -0.003, "energy_above_hull_meV_per_atom": 264, "cohesive_energy_eV_per_atom": 5.04, "band_gap_eV": 3.06, "gap_is_direct": false, "least_direct_gap_eV": 3.12, "density_g_per_cm3": 1.46, "volume_Å3_per_atom": 9.83, "magnetic_order": "none", "covalent_groups_of_non_metals_per_formula_unit": {"C16H14N4OS": 1}, "dimensions_of_bonding": 0, "is_polar": false, "nearest_neighbours_Å": {"C–H": 1.08, "C–O": 1.21, "N–N": 1.29, "C–N": 1.32, "C–C": 1.38, "C–S": 1.74}, "neighbours": {"C1 and C10": "3 H at 1.09 to 1.10 Å and 1 C at 1.50 Å", "C2, C3, C8, C9, C12, C13, C14 and C16": "1 H at 1.08 to 1.09 Å and 2 C at 1.38 to 1.40 Å (C–C–C 120 to 121°)", "C4": "1 O at 1.21 Å, 1 C at 1.47 Å (O–C–C 125°) and 1 S at 1.83 Å", "C5, C6 and C15": "3 C at 1.39 to 1.50 Å", "C7": "2 N at 1.32 and 1.35 Å (108° apart) and 1 S at 1.74 Å", "C11": "2 C at 1.40 Å and 1 N at 1.43 Å", "H1, H2, H3, H4, H5, H6, H7, H8, H9, H10, H11, H12, H13 and H14": "1 C at 1.08 to 1.10 Å", "O": "1 C at 1.21 Å", "N1 and N3": "2 N at 1.29 to 1.35 Å (107 to 111° apart)", "N2": "1 C at 1.32 Å and 1 N at 1.35 Å (C–N–N 106°)", "N4": "1 N at 1.34 Å and 2 C at 1.35 and 1.43 Å", "S": "2 C at 1.74 and 1.83 Å (98° apart)"}, "lowest_mixture_of_other_formulas": [{"formula": "C", "share_of_atoms": 0.431}, {"formula": "(NH4)2S", "space_group": "Fm-3m", "share_of_atoms": 0.306, "formation_energy_eV_per_atom": -0.377, "structure_is_from": "OQMD"}, {"formula": "NH4CH2O2N", "space_group": "Ibam", "share_of_atoms": 0.153, "formation_energy_eV_per_atom": -0.731, "structure_is_from": "the Materials Project"}, {"formula": "NH3", "space_group": "P2_13", "share_of_atoms": 0.111, "formation_energy_eV_per_atom": -0.365, "structure_is_from": "the Materials Project"}], "energy_above_that_mixture_meV_per_atom": 264}, "measured": ["The calculation began from the structure of COD 7013186 (Kim et al., Dalton Transactions, 2003, doi:10.1039/b305341p)."], "notes_on_the_results": {"notes": ["DFT reaches this structure both by itself and after a learned potential has taken the relaxation's first steps. No distortion of lower symmetry was looked for, except any that an order of spins or orbitals brings, so the crystal may be unstable against one.", "The crystal's relaxation moved far from the starting structure.", "Its volume ends 9% smaller and its cell's c ends 11% shorter than in the measured structure from which it began. The calculation leaves out thermal and zero-point expansion.", "The strongest bonds, judged by their lengths, form separate C₁₆H₁₄ON₄S groups, and the shortest contact between those is H–H at 2.25 Å. Between atoms other than H it is C–N at 3.14 Å.", "No moments survive from a start with parallel spins.", "The band gap is indirect, from the zone-boundary point k = (0.5, 0, −0.5) to the zone-boundary point k = (0, 0, 0.5). The least direct gap lies at the zone-boundary point k = (0, 0.5, −0.5). Here k is in the reciprocal axes of the conventional cell."]}, "run_times": {"relaxation_and_ground_state": ["The learned potential PET-MAD, first guess at the structure, which DFT may not use (72 atoms): 58 s on 4 vCPUs (Intel Xeon).", "r²SCAN+rVV10 single point, 2 runs (72 atoms, 12 k-points, spin-polarised): 14 to 15 s each on 16 vCPUs (AMD EPYC).", "r²SCAN+rVV10 relaxation, 5 runs (72 atoms): from 9 s (12 k-points, 2 steps) to 59 s (12 k-points, 15 steps) on 16 vCPUs, summing to 2.4 min.", "r²SCAN+rVV10 single point with band energies, 3 runs (72 atoms, 12 k-points): from 11 s (bands at 15 k-points) to 33 s (bands at 68 k-points) on 16 vCPUs (AMD EPYC), summing to 69 s.", "Together these used 68 vCPU-minutes."]}}